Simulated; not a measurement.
{"formula": "Mg5CdS6", "space_group": "C2/m", "property": "point defect", "of": {"defect": "interstitial S"}, "method": {"name": "r²SCAN supercell at one k-point, searched from several starting structures in PBEsol, corrected for its size, and set against HSE06's band edges", "program": "VASP 6.6.1, with our DFT code for the band edges and the permittivity, and pydefect 0.10.1 for the correction", "known_error": "This sort of defect wasn't checked systematically, but donors' levels deeper than 0.1 eV were 0.4 eV from measured ones on average, and anion vacancies' 0.6 eV; formation energies were 0.5 eV off for Schottky and Frenkel pairs, nearly all in halides, and a like calculation of neutral oxygen vacancies was 0.8 eV off."}, "notes": ["Charges from +2 to −2 were calculated, in a supercell of 48 atoms whose images lie 9.8 Å apart. There, at one mean-value k-point, away from Γ, VASP relaxed 16 defect structures with PBEsol, and then, with r²SCAN, the best at each charge that the defect held. A relaxation stops, often at its first step in the second functional, once it is predicted to gain under 4 meV more in the first or 8 meV in the second, and that gain is counted. One that runs out of steps may have up to 50 meV left. The size correction (after Kumagai and Oba) uses a static permittivity of 16.6 to 16.9 by axis.", "The remaining notes are on the crystal's structure and ground state.", "The gap in r²SCAN is typically 20 to 30% too narrow, by our tests."], "caution": "Some of these results are doubtful; see the notes after them.", "values": {"host_band_gap_eV": 3.06, "stable_charges": [2, 1, 0], "transition_levels": [{"charges": "+2/+1", "above_valence_band_eV": 0.08, "below_conduction_band_eV": 2.98}, {"charges": "+1/0", "above_valence_band_eV": 0.5, "below_conduction_band_eV": 2.57}], "formation_energy_with_fermi_level_at_valence_band_top_eV": {"+2": 1.54, "+1": 1.62, "0": 2.12, "-1": 5.83, "-2": 8.8}, "formation_energy_with_fermi_level_in_mid_gap_eV": 2.12, "growth_for_these_energies": {"favours_the_defect": "most", "chemical_potentials_from_elements_at_0_K_eV": {"S": 0.0}, "in_equilibrium_with": ["the phases into which the crystal would decompose, in its place", "elemental S"]}, "opposite_growth": {"chemical_potentials_from_elements_at_0_K_eV": {"S": -1.62}, "in_equilibrium_with": ["the phases into which the crystal would decompose, in its place", "elemental Cd", "solid CdS from the Materials Project"], "adds_to_formation_energy_eV": 1.62}, "unpaired_electrons": {"+2": 0, "+1": 1, "0": 0}, "capture_of_a_carrier": {"charge_before": 1, "captures": "electron", "zero_phonon_line_eV": 2.57, "relaxation_energy_eV": 0.48, "mean_phonon_energy_meV": 35, "huang_rhys_factor": 13.6, "classical_barrier_to_nonradiative_capture_eV": 2.26, "emission_peak_if_radiative_eV": 2.09, "emission_width_at_300_K_eV": 0.4}}, "structure": {"cell": {"a": 6.436, "b": 11.143, "c": 6.434, "beta": 109.52}, "sites": [["Mg", "2a", 0, 0, 0], ["Mg", "4g", 0, 0.3349, 0], ["Mg", "4h", 0, 0.1674, 0.5], ["Cd", "2d", 0, 0.5, 0.5], ["S", "4i", 0.244, 0, 0.7561], ["S", "8j", 0.2448, 0.1704, 0.2466]], "relaxed_in": "r²SCAN", "starting_structure": "a calculated one from the Alexandria database"}, "ground_state": {"method": "r²SCAN", "program": "our DFT code", "energy_above_hull_meV_per_atom": 26, "magnetic_order": "none"}, "notes_on_the_results": {"notes": ["Aligned by the mean electrostatic potential, HSE06's valence-band top lies 0.42 eV below r²SCAN's, and its conduction-band bottom 0.03 eV above r²SCAN's, whose gap is 2.62 eV with the supercell's settings. Unless it is said below, a deep level stays put while those edges move, so its depth changes by that edge's shift.", "No negative state was found to be stable in the gap (though the crossing (0/−2) lies only 0.28 eV inside the conduction band).", "At a charge of 0, it has 1 S at 1.99 Å and 2 Mg at 2.42 Å, and one S atom has moved 1.0 Å away from it. At a charge of +1, with one unpaired electron and 51% of the atoms' spin on two S, it has 1 S at 1.97 Å, and one S atom has moved 1.0 Å away from it. At a charge of +2, it has 1 S at 1.97 Å, and one S atom has moved 1.0 Å away from it.", "At a charge of −2 it or the atoms near it can rearrange, but the best such structure that was found misses being stable by 0.55 eV where it comes nearest: it has 3 Mg at 2.33 to 2.38 Å, 1 Cd at 2.43 Å and 1 S at 2.77 Å, and 2 S atoms have moved 0.6 to 0.7 Å away from it.", "These energies put the crystal 26 meV per atom above its competing phases of other formulas, which is within the functional's error, so it is taken as level with them, which narrows the chemical potentials' range or fixes them.", "At a charge of +1 the defect can capture an electron from the conduction-band bottom, which frees 2.57 eV. The atoms then move, by 2.1 amu^½ Å in mass-weighted distance, and give 0.48 eV to phonons, so the emission peaks at 2.09 eV. Of that relaxation, 0.23 eV is the correction for the cell's size, mostly for the ions' polarisation beyond it. The motion and its forces are only those within the cell. By the forces that set off that motion, the phonons' mean energy is 35 meV, and so the Huang–Rhys factor is 14. That makes the band 0.31 eV wide at half its height in the cold, and 0.40 eV at 300 K. The two states' parabolas cross 2.3 eV up, which is the classical barrier to capture without light. Any error in HSE06's gap passes into these energies. Stiff modes rule the phonons' mean energy, so the Huang–Rhys factor is a lower bound. In our tests in GaN, this method's emission peaks were 0.15 to 0.9 eV too low.", "That near the valence-band top, and at so high a charge, (+2/+1) may not lie in the gap at all, given the error of the correction for the cell's size.", "At a charge of −1, where it isn't stable, the last carriers may be the band's own, which only so small a cell holds near the defect. The level (+2/+1) lies inside r²SCAN's own valence band, and would leave the gap if it moved with that edge to HSE06's. Each charge's spin was chosen at a k-point that splits degenerate levels, and in PBEsol unless another came close there, so a higher one may be the true one. Only its likeliest places were calculated, so a lower one may have been missed. Only the nearest neighbours are listed, so longer bonds may be left out. HSE06 often makes so wide a gap too narrow, by a few tenths of an eV or, in the widest, by over 2 eV, so levels may lie further from one edge or both than is given, and one just inside the true gap may be missed. The edges' error also passes into the formation energies of charged states, and of those with a shallow or localised carrier."]}, "run_times": {"this_property": ["Our DFT code, r²SCAN single point (12 atoms, 36 k-points): 10 s on 4 vCPUs (AMD EPYC).", "Our DFT code, HSE06 single point with band energies (12 atoms, 36 k-points, bands at 3 k-points): 44 s on 16 vCPUs (AMD EPYC).", "Our DFT code, r²SCAN single point with band energies (12 atoms, 100 k-points, bands at 4 k-points): 17 s on 4 vCPUs (AMD EPYC).", "Our DFT code, r²SCAN DFPT Γ-point phonons, permittivity and Born charges with their ground state (12 atoms, 80 k-points, further k-points of its own for the field's response): 46 s on 16 vCPUs (AMD EPYC).", "pydefect, finite-size charge corrections, 16 runs: 2 to 3 s each on 4 vCPUs (AMD EPYC), summing to 37 s.", "Its runs, timed or not, include those on the perfect crystal, and any on an element, but not those behind its hull of competing phases."]}}